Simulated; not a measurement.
{"formula": "SrTa2O6", "space_group": "Pnma", "property": "each d shell's own U and V, and the gap and moments with them", "method": {"name": "linear response for U and V in r²SCAN, starting from the crystal as relaxed in r²SCAN", "program": "dft", "settings": {"element": "Ta"}, "run_in": "r²SCAN+U+V", "as_run": ["The DFT code calculated U and V by linear response in r²SCAN, without spin and with no atom moved, and repeated that until they were self-consistent."], "by_quantity": ["band gap: r²SCAN with its own U and V"], "in_general": "U, the repulsion within a d shell, and V, that with the ligands' p shells, come from their occupations' response to shifted levels, self-consistently in r²SCAN, on the ground state's structure and magnetic order. A U belongs to its functional and orbitals, here the 2+ ions'. Gaps missed measured ones by 0.4 eV on average in chlorides, bromides and chalcogenides, and 1 in oxides. MnF₂'s is over 3 eV too narrow. The DFT code calculates the states, their responses and each U and V. Our own scripts take means, gaps and orbitals' shares from its outputs, and the middle of any V that it gives only as a range.", "caveats": ["U and V are calculated, but the orbitals on which they act were chosen here partly for giving gaps nearer to some measured ones, perhaps including this crystal's."]}, "notes": ["The DFT code calculated U and V by linear response in r²SCAN, without spin and with no atom moved, and repeated that until they were self-consistent."], "values": {"mean_U_by_linear_response_in_r²SCAN_in_eV": 3.74, "mean_V_to_the_ligands_by_linear_response_in_r²SCAN_in_eV": 1.12, "band_gap_by_r²SCAN+U+V_in_eV": 4.66, "band_gap_by_r²SCAN+U_with_its_own_U_and_no_V_in_eV": 4.39, "largest_moment_of_an_atom_by_r²SCAN+U+V_in_μB": 0}, "structure": {"cell": {"a": 11.044, "b": 7.638, "c": 5.625}, "sites": [["Sr", "4c", 0.0394, 0.25, 0.0378], ["Ta", "8d", 0.1426, 0.5043, 0.5354], ["O", "4c", 0.1461, 0.25, 0.4695], ["O", "4c", 0.3702, 0.25, 0.1384], ["O", "8d", 0.0242, 0.5337, 0.2819], ["O", "8d", 0.2134, 0.0489, 0.859]], "relaxed_in": "r²SCAN", "starting_structure": "a measured one from the Crystallography Open Database"}, "notes_on_the_results": {"notes": ["U: Ta 3.74 eV. V: Ta–O 1.21 eV at 1.91 Å and 0.91 eV at 2.13 Å, with 1.09 to 1.19 eV at lengths between.", "Raising the d levels of one Ta atom drives electrons out of its shell at 0.308 per eV with the potential held, and at 0.157 once the other electrons have responded. U is roughly the difference of those two rates' reciprocals.", "Occupations of the natural d orbitals, out of 1: Ta, 2.57 electrons, 0.32 × 2, 0.21 × 3 of each spin.", "Band gap: U and V give 4.66 eV, the same U alone gives 4.39 eV, and plain r²SCAN gives 3.82 eV.", "Within 0.3 eV of the k-mesh's band edges, the valence band is 97% O p, and the conduction band 95% Ta d and 4% O p. Here d is counted on the 2+ ions' orbitals."]}, "run_times": {"this_calculation": ["r²SCAN+U+V self-consistent Hubbard parameters by DFPT with ground states and bands (36 atoms, 4 k-points, 2-point q-mesh): 6.3 min on 32 vCPUs (AMD EPYC)."]}}